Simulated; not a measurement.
{"formula": "Cs8Sb2Te", "space_group": "Immm", "property": "electric field gradients and quadrupole couplings", "method": {"name": "r²SCAN+rVV10", "program": "dft", "known_error": "In our tests on 74 crystals, 83 quadrupole couplings of various elements lay typically 10% from the measured ones, and within 25% four times in five, though small ones can be far off."}, "notes": ["The gradients are for atoms at rest. Vzz is the tensor's principal value of largest size. A coupling is the size of eQVzz/h, for the isotope's tabulated quadrupole moment Q (Stone, IAEA, INDC(NDS)-0833, 2021). A site's number counts its element's sites in the structure's order.", "Spin–orbit coupling is left out, which can move the gradients at and beside Sb and Te. In our tests it moved some heavy elements' by next to nothing, and Bi's in Bi₂Se₃ by over half.", "The remaining notes are on the crystal's structure and ground state.", "Without spin–orbit coupling, a narrow gap in r²SCAN+rVV10 of a compound of Sb, Te, Hg or Tl can be too wide as well as too narrow."], "structure": {"cell": {"a": 6.312, "b": 9.122, "c": 18.987}, "sites": [["Cs", "4g", 0, 0.2759, 0], ["Cs", "4i", 0, 0, 0.1774], ["Cs", "8l", 0, 0.2332, 0.3476], ["Sb", "4j", 0.5, 0, 0.3184], ["Te", "2b", 0, 0.5, 0.5]], "relaxed_in": "r²SCAN+rVV10", "starting_structure": "a calculated one from the Alexandria database"}, "values": {"sites": {"Cs1": {"Vzz_1e21_V_per_m2": -2.95, "asymmetry": 0.6, "isotope": "133Cs", "quadrupole_coupling_size_MHz": 0.244, "highest_NQR_line_MHz": 0.05}, "Cs2": {"Vzz_1e21_V_per_m2": -2.81, "asymmetry": 0.69, "isotope": "133Cs", "quadrupole_coupling_size_MHz": 0.233, "highest_NQR_line_MHz": 0.048}, "Cs3": {"Vzz_1e21_V_per_m2": 1.98, "asymmetry": 0.03, "isotope": "133Cs", "quadrupole_coupling_size_MHz": 0.164, "highest_NQR_line_MHz": 0.035}, "Sb": {"Vzz_1e21_V_per_m2": -5.39, "asymmetry": 0.04, "Vzz_axis": "along a", "isotope": "121Sb", "quadrupole_coupling_size_MHz": 70.8, "highest_NQR_line_MHz": 21.2}, "Te": {"Vzz_1e21_V_per_m2": 8.4, "asymmetry": 0.04}}}, "ground_state": {"method": "r²SCAN+rVV10", "program": "dft", "energy_above_hull_meV_per_atom": 5, "magnetic_order": "none"}, "notes_on_the_results": {"notes": ["By Löwdin's projections, Sb's p orbital along the axis of Vzz holds 1.31 electrons, and the two across it 1.30 each on average. These counts move charge from anions to cations, so they compare only between sites with like neighbours, and to about 0.03 electron. In our tests an imbalance of under 0.2 electron followed the gradient poorly."]}, "run_times": {"this_property": ["r²SCAN+rVV10 single point with electric field gradients (11 atoms, 64 k-points): 45 s on 4 vCPUs (Intel Xeon).", "r²SCAN+rVV10 single point (11 atoms, 64 k-points): 54 s on 4 vCPUs (Intel Xeon).", "Together these used 6.6 vCPU-minutes."]}}